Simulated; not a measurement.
{"formula": "Bi3Te2Se2", "space_group": "C2/m", "property": "Bader charges", "method": {"name": "r²SCAN+rVV10, with Bader's analysis of the density", "program": "our DFT code", "known_error": "In our tests on over 100 crystals, our DFT code's and VASP's mean charges of an element differed by 0.01 e in the median, and by about 0.3 e at most, in perchlorates, where our DFT code's match a calculation with all the electrons."}, "notes": ["Sites are numbered by element in the order of the structure's list, and are given only where an element's atoms differ by 0.05 e or more.", "A Bader charge is not an oxidation state: in a salt it's usually smaller, and in an alloy it also counts how the atoms share the space.", "Our own script averages the atoms' charges, and gives any maximum of the density on a bond between two like atoms of a non-metal or metalloid to those atoms.", "Electrons between the atoms, as in an electride, count as an atom's unless the density has a maximum there.", "The values leave out spin–orbit coupling."], "caution": "The crystal's structure or ground state is in some doubt; see the notes after the results.", "values": {"mean_charges_e": {"Bi": 0.86, "Te": -0.59, "Se": -0.69}, "charges_of_unlike_sites_e": {"Bi1": 0.74, "Bi2": 0.92}, "mean_basin_volumes_Å3": {"Bi": 26.9, "Te": 42.5, "Se": 35.6}}, "structure": {"cell": {"a": 16.714, "b": 4.216, "c": 7.521, "beta": 114.92}, "sites": [["Bi", "2a", 0, 0, 0], ["Bi", "4i", 0.2548, 0, 0.2358], ["Te", "4i", 0.3823, 0, 0.7005], ["Se", "4i", 0.1398, 0, 0.8273]], "relaxed_in": "r²SCAN+rVV10", "starting_structure": "a calculated one from the Alexandria database"}, "ground_state": {"method": "r²SCAN+rVV10", "program": "our DFT code", "energy_above_hull_meV_per_atom": 136, "magnetic_order": "none"}, "notes_on_the_results": {"notes": ["The remaining notes are on the crystal's structure and ground state.", "Spin–orbit coupling takes the ground state's density of states at the Fermi level from 0.36 to 0.52 per eV per atom. So large a change may come from a sharp peak, and is then unreliable."]}, "run_times": {"this_property": ["Our DFT code, r²SCAN+rVV10 single point with Bader charges (7 atoms, 384 k-points): 16 s on 16 vCPUs (AMD EPYC)."]}}